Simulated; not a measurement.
{"formula": "VPd9Ga2", "space_group": "P4/mmm", "property": "altermagnetism and spin splitting", "method": {"name": "r²SCAN", "program": "dft", "known_error": "Its classing of a given order agreed with a second analysis for all 137 antiferromagnets in our tests, so it is as sure as the calculated order and structure."}, "notes": ["In the calculated order, spins are opposed in all of the V–V pairs at 3.88 Å and in none at 5.48 Å. The real crystal's pattern can be another.", "The remaining notes are on the crystal's structure and ground state.", "r²SCAN can give a metal moments that are too large, or that the real one lacks, and can choose the wrong order."], "values": {"is_altermagnet": false, "largest_spin_moment_within_a_sphere_μB": 1.4}, "structure": {"cell": {"a": 3.875, "c": 11.654}, "sites": [["V", "1a", 0, 0, 0], ["Pd", "1c", 0.5, 0.5, 0], ["Pd", "2e", 0, 0.5, 0.5], ["Pd", "2h", 0.5, 0.5, 0.3313], ["Pd", "4i", 0, 0.5, 0.1631], ["Ga", "2g", 0, 0, 0.338]], "relaxed_in": "r²SCAN", "starting_structure": "a calculated one, made by putting other elements into a structure from the Materials Project or the Crystallography Open Database and relaxing it with the learned potential PET-OMat"}, "ground_state": {"method": "r²SCAN", "program": "dft", "energy_above_hull_meV_per_atom": 18, "magnetic_order": "antiferromagnetic"}, "notes_on_the_results": {"notes": ["It isn't an altermagnet, since a translation takes one spin's atoms to the other's, which makes the two spins' bands the same at every k-point. None of the orders that were searched is one."]}}